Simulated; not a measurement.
{"formula": "NaErS2", "space_group": "R-3m", "property": "band gap's change with temperature", "method": {"name": "the non-adiabatic theory of Allen, Heine and Cardona, with r²SCAN's electrons and harmonic phonons from displaced atoms in a supercell", "program": "VASP 6.6.1, with our DFT code for the Born charges, the electronic permittivity and the expansion's effect on the gap; UPET 0.3.1 for the learned potentials; phonopy 4.13.0 to test the phonons; and our own scripts for the force constants, the longest polar waves, Fröhlich's estimate and the expansion", "known_error": "In our tests on tetrahedral group IV, III–V and II–VI semiconductors, 12 slopes near 300 K were typically 12% off measurement, mostly too gentle, and 15 zero-point shifts 40% off (most against the values in Miglio et al., arXiv:2011.12765), mostly too large in size, but other crystals may err far more: in LiH the method missed nearly all of the gap's measured fall from 0 to 300 K."}, "notes": ["Each shift, and each change of the cell, is from the static crystal, whose atoms are at rest. A band edge's shift is positive upward in energy. The edges' wave vectors are the ground state's, and a real or warm crystal may order its valleys otherwise. Excitons, spin–orbit coupling and the phonons' anharmonicity are left out.", "The thermal expansion is by the quasi-harmonic approximation to first order, in the learned potential PET-OMat, on a structure that the potential relaxed and DFT didn't. Its strains are put on the cell that is given, and DFT gives their effect on the gap.", "Such potentials' expansions are typically 10 to 20% off measurement, and sometimes far more, and they often err on which axis expands more.", "Of the learned potentials that we use for expansion, no other suits all its elements, to check it by.", "The phonons were calculated in one supercell, of 108 atoms and with one wave vector for its electrons, and interpolated to a mesh of 28×28×28, with a correction for longer polar waves.", "A broadening of the levels by 20 meV leaves the polar phonons' part of the slope unsure by about 20%, and usually too steep.", "Those runs hold the 4f electrons of Er in the core.", "Fröhlich's binding, αħω, is what the field of the polar phonons alone would give a carrier at its band edge, and is only for comparison. Its mass is the square of the mean of √m over directions and over the edge's bands, a polar phonon's energy from the edge.", "A band edge's k is in the reciprocal vectors of the cell that is given.", "The remaining notes are on the crystal's structure and ground state.", "Er is calculated as trivalent, with its 4f electrons held in the core, so their moment and levels are left out. Its PAW file is pslibrary's, regenerated with an added f projector that was set by agreement with VASP.", "The gap in r²SCAN is usually too narrow, but the 4f levels that are left out, above all Pr's and Tb's, can really lie inside a wide gap, and make the real one narrower still."], "caution": "The crystal's structure or ground state is in some doubt; see the notes after the results.", "values": {"slope_at_300_K_meV_per_K": null, "zero_point_shift_meV": null, "shift_at_300_K_meV": null, "change_from_0_to_300_K_meV": null, "band_gap_at_300_K_in_r²SCAN_eV": null, "by_vibrations_at_a_fixed_lattice": {"slope_at_300_K_meV_per_K": -0.47, "zero_point_shift_meV": -168, "shift_at_300_K_meV": -248}, "valence_edge_at_a_fixed_lattice": {"at": "Γ", "slope_at_300_K_meV_per_K": 0.27, "zero_point_shift_meV": 93, "shift_at_300_K_meV": 141}, "conduction_edge_at_a_fixed_lattice": {"at": "the zone-boundary point k = (0, 0.5, 1)", "slope_at_300_K_meV_per_K": -0.19, "zero_point_shift_meV": -74, "shift_at_300_K_meV": -106}, "frohlich_coupling": {"hole": 2.3, "electron": 1.9}, "frohlich_binding_meV": {"hole": 85, "electron": 72}, "frohlich_mass_m_e": {"hole": 0.84, "electron": 0.59}, "mean_electronic_permittivity": 4.8, "mean_static_permittivity": 12.6, "mean_polar_phonon_meV": 38, "mean_phonon_meV": 22, "rms_displacement_along_one_axis_pm": {"Na": {"0 K": 7.0, "300 K": 12.8}, "S": {"0 K": 5.1, "300 K": 8.9}, "Er": {"0 K": 3.4, "300 K": 8.6}}}, "structure": {"cell": {"a": 3.931, "c": 19.821}, "sites": [["Na", "3a", 0, 0, 0], ["Er", "3b", 0, 0, 0.5], ["S", "6c", 0, 0, 0.2421]], "relaxed_in": "r²SCAN", "starting_structure": "a measured one from the Crystallography Open Database"}, "ground_state": {"method": "r²SCAN", "program": "our DFT code", "energy_above_hull_meV_per_atom": 0, "band_gap_eV": 2.71, "magnetic_order_without_4f_moments": "none"}, "notes_on_the_results": {"notes": ["The expansion changes the volume by +0.77% at 0 K and +2.09% at 300 K, by which temperature it has changed a by +0.42% and c by +1.23%.", "That would move the gap by +15 meV at 0 K and +38 meV at 300 K, with a slope of +0.105 meV/K.", "With that expansion the gap's shifts at 0 and 300 K would be −153 and −210 meV, with a slope of −0.363 meV/K. Those totals are too unsure to be among the values, and the shifts at a fixed lattice aren't those of a real crystal.", "Halving that mesh moves the shifts at 0 and 300 K by 16 and 5 meV, and the slope by 0.07 meV/K.", "In VASP's runs for the vibrations, the gap between the wave vectors of the ground state's edges is 2.72 eV before any shift.", "The remaining notes are on the crystal's structure and ground state.", "Learned potentials relaxed some other structures of this formula and put them higher, and DFT didn't calculate them, so one may still be lower."]}, "run_times": {"this_property": ["Our DFT code, r²SCAN single point, 5 runs (4 atoms): from 4 s to 6 s (both of those: 500 k-points) on 4 vCPUs (AMD EPYC), summing to 23 s.", "Our DFT code, r²SCAN DFPT permittivity and Born charges with their ground state (4 atoms, 108 k-points, 256-point k-mesh for the field's response in a reduced basis, 400-point k-mesh for the sum of the electric susceptibility): 55 s on 4 vCPUs (AMD EPYC).", "The learned potential PET-OMat, relaxation, and quasi-harmonic phonons in supercells (4-atom unit cell): 40 s on 4 vCPUs (Intel Xeon).", "Our DFT code, r²SCAN single point with band energies, 4 runs (4 atoms, 108 k-points, bands at 46 k-points): 3 to 6 s each on 4 vCPUs (AMD EPYC), summing to 18 s."]}}